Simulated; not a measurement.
{"series": "Ions by the loss of acac from M(acac)(C4H6), in the gas", "what_changes": "the central atom, M", "about": "These values are gathered from the members' own records, and the series may have further members that aren't given here. A pair of members is compared in the methods that have both. The methods disagree on it if two put it in opposite orders, each by more than any stated margin, and it's otherwise too close to tell if one is within that margin. Signs are counted likewise. A percentage is null where the mean size is within the margin. Agreement between methods doesn't show that they're right.", "quantities": [{"quantity": "the threshold at 0 K of dissociative attachment, with the electron on what is lost, in eV", "methods_and_checks": ["A threshold is the least energy that an electron has to bring for the parts at rest, with no barrier or resonance calculated, and a negative one means that the step gives out energy. Single points in PySCF, in a triple-zeta basis with diffuse functions (quadruple zeta for CCSD(T)), on ωB97X-D3(BJ) structures, with a shared spin–orbit shift and, unless the value is vertical, zero-point energy. A member may never have been made. Each ion has the lowest form that any start reached. Other isomers weren't searched for, and may lie lower. Thresholds of attachment aren't checked against measurements."], "members": [{"member": "e⁻ + Co(acac)(C4H6) → Co(C4H6) + acac⁻", "note": "The methods disagree on the spin of Co(C4H6): the doublet is lower in B2GP-PLYP-D3(BJ), by up to 0.02 eV. The relaxed Co(C4H6) is taken as the quartet in every method. In ωB97M-V, Co(acac)(C4H6) is a mixture of spins (⟨S²⟩ is 2.17, against 2.00 for a pure triplet), and no energy is corrected for that.", "ωB97M-V": 1.73, "PBE0-D3(BJ)": 1.59, "r²SCAN-D4": 1.79, "B2GP-PLYP-D3(BJ)": 1.64}, {"member": "e⁻ + Rh(acac)(C4H6) → Rh(C4H6) + acac⁻", "ωB97M-V": 1.52, "PBE0-D3(BJ)": 1.6, "r²SCAN-D4": 1.85, "B2GP-PLYP-D3(BJ)": 1.88}, {"member": "e⁻ + Ir(acac)(C4H6) → Ir(C4H6) + acac⁻", "ωB97M-V": 2.48, "PBE0-D3(BJ)": 2.44, "r²SCAN-D4": 2.45, "B2GP-PLYP-D3(BJ)": 2.61}], "agreement": {"margin": 0.05, "all methods": {"on_each_member's_sign": {"agree": 3, "disagree": 0}, "on_each_pair's_order": {"agree": 2, "disagree": 1}}, "PBE0-D3(BJ) against ωB97M-V": {"on_each_member's_sign": {"agree": 3, "disagree": 0}, "on_each_pair's_order": {"agree": 2, "disagree": 0, "too_close_to_tell": 1}, "mean_difference": -0.0333, "mean_absolute_difference_as_percent_of_the_mean_size": 4.5, "mean_absolute_difference_in_changes_between_members_as_percent_of_their_mean_size": 22.9}, "r²SCAN-D4 against ωB97M-V": {"on_each_member's_sign": {"agree": 3, "disagree": 0}, "on_each_pair's_order": {"agree": 2, "disagree": 1}, "mean_difference": 0.12, "mean_absolute_difference_as_percent_of_the_mean_size": 7.3, "mean_absolute_difference_in_changes_between_members_as_percent_of_their_mean_size": 37.5}, "B2GP-PLYP-D3(BJ) against ωB97M-V": {"on_each_member's_sign": {"agree": 3, "disagree": 0}, "on_each_pair's_order": {"agree": 2, "disagree": 1}, "mean_difference": 0.133, "mean_absolute_difference_as_percent_of_the_mean_size": 10.1, "mean_absolute_difference_in_changes_between_members_as_percent_of_their_mean_size": 46.9}}}, {"quantity": "the threshold at 0 K of dissociative ionisation, in eV", "methods_and_checks": ["A threshold is the least energy that an electron has to bring for the parts at rest, with no barrier or resonance calculated, and a negative one means that the step gives out energy. Single points in PySCF, in a triple-zeta basis with diffuse functions (quadruple zeta for CCSD(T)), on ωB97X-D3(BJ) structures, with a shared spin–orbit shift and, unless the value is vertical, zero-point energy. A member may never have been made. Each ion has the lowest form that any start reached. Other isomers weren't searched for, and may lie lower. The check that follows covers only the members that are marked as within it. On 16 measured thresholds of dissociative ionisation (of halomethanes, three hydrides and three carbonyls), ωB97M-V is off by a mean of 0.25 eV (2.1%), which passes the limit of 3% that was set beforehand, as do its trends."], "members": [{"member": "e⁻ + Co(acac)(C4H6) → Co(C4H6)⁺ + acac + 2 e⁻", "note": "In ωB97M-V, Co(acac)(C4H6) is a mixture of spins (⟨S²⟩ is 2.17, against 2.00 for a pure triplet), and no energy is corrected for that.", "ωB97M-V": 10.57, "PBE0-D3(BJ)": 10.67, "r²SCAN-D4": 11.08, "B2GP-PLYP-D3(BJ)": 10.21}, {"member": "e⁻ + Rh(acac)(C4H6) → Rh(C4H6)⁺ + acac + 2 e⁻", "ωB97M-V": 10.45, "PBE0-D3(BJ)": 10.48, "r²SCAN-D4": 10.72, "B2GP-PLYP-D3(BJ)": 10.71}, {"member": "e⁻ + Ir(acac)(C4H6) → Ir(C4H6)⁺ + acac + 2 e⁻", "ωB97M-V": 11.38, "PBE0-D3(BJ)": 11.39, "r²SCAN-D4": 11.57, "B2GP-PLYP-D3(BJ)": 11.59}], "agreement": {"margin": 0.05, "all methods": {"on_each_member's_sign": {"agree": 3, "disagree": 0}, "on_each_pair's_order": {"agree": 2, "disagree": 1}}, "PBE0-D3(BJ) against ωB97M-V": {"on_each_member's_sign": {"agree": 3, "disagree": 0}, "on_each_pair's_order": {"agree": 3, "disagree": 0}, "mean_difference": 0.0467, "mean_absolute_difference_as_percent_of_the_mean_size": 0.4, "mean_absolute_difference_in_changes_between_members_as_percent_of_their_mean_size": 9.7}, "r²SCAN-D4 against ωB97M-V": {"on_each_member's_sign": {"agree": 3, "disagree": 0}, "on_each_pair's_order": {"agree": 3, "disagree": 0}, "mean_difference": 0.323, "mean_absolute_difference_as_percent_of_the_mean_size": 3.0, "mean_absolute_difference_in_changes_between_members_as_percent_of_their_mean_size": 34.4}, "B2GP-PLYP-D3(BJ) against ωB97M-V": {"on_each_member's_sign": {"agree": 3, "disagree": 0}, "on_each_pair's_order": {"agree": 2, "disagree": 1}, "mean_difference": 0.0367, "mean_absolute_difference_as_percent_of_the_mean_size": 2.6, "mean_absolute_difference_in_changes_between_members_as_percent_of_their_mean_size": 66.7}}}, {"quantity": "the threshold at 0 K of dissociative attachment, with the electron on what remains, in eV", "methods_and_checks": ["A threshold is the least energy that an electron has to bring for the parts at rest, with no barrier or resonance calculated, and a negative one means that the step gives out energy. Single points in PySCF, in a triple-zeta basis with diffuse functions (quadruple zeta for CCSD(T)), on ωB97X-D3(BJ) structures, with a shared spin–orbit shift and, unless the value is vertical, zero-point energy. A member may never have been made. Each ion has the lowest form that any start reached. Other isomers weren't searched for, and may lie lower. Thresholds of attachment aren't checked against measurements."], "members": [{"member": "e⁻ + Co(acac)(C4H6) → Co(C4H6)⁻ + acac", "note": "The methods disagree on the spin of Co(C4H6)⁻: the quintet is lower in B2GP-PLYP-D3(BJ), by up to 0.07 eV. The relaxed Co(C4H6)⁻ is taken as the triplet in every method. In ωB97M-V, Co(acac)(C4H6) is a mixture of spins (⟨S²⟩ is 2.17, against 2.00 for a pure triplet), and no energy is corrected for that. Its own record has more doubts.", "ωB97M-V": 3.87, "PBE0-D3(BJ)": 3.81, "r²SCAN-D4": 4.03, "B2GP-PLYP-D3(BJ)": 4.0}, {"member": "e⁻ + Rh(acac)(C4H6) → Rh(C4H6)⁻ + acac", "note": "The methods disagree on the spin of Rh(C4H6)⁻: the triplet is lower in PBE0-D3(BJ) and r²SCAN-D4, by up to 0.14 eV. The relaxed Rh(C4H6)⁻ is taken as the singlet in every method.", "ωB97M-V": 3.84, "PBE0-D3(BJ)": 3.88, "r²SCAN-D4": 4.03, "B2GP-PLYP-D3(BJ)": 3.88}, {"member": "e⁻ + Ir(acac)(C4H6) → Ir(C4H6)⁻ + acac", "ωB97M-V": 4.13, "PBE0-D3(BJ)": 4.06, "r²SCAN-D4": 4.09, "B2GP-PLYP-D3(BJ)": 4.23}], "agreement": {"margin": 0.05, "all methods": {"on_each_member's_sign": {"agree": 3, "disagree": 0}, "on_each_pair's_order": {"agree": 2, "disagree": 1}}, "PBE0-D3(BJ) against ωB97M-V": {"on_each_member's_sign": {"agree": 3, "disagree": 0}, "on_each_pair's_order": {"agree": 2, "disagree": 0, "too_close_to_tell": 1}, "mean_difference": -0.03, "mean_absolute_difference_as_percent_of_the_mean_size": 1.4, "mean_absolute_difference_in_changes_between_members_as_percent_of_their_mean_size": 37.9}, "r²SCAN-D4 against ωB97M-V": {"on_each_member's_sign": {"agree": 3, "disagree": 0}, "on_each_pair's_order": {"agree": 2, "disagree": 0, "too_close_to_tell": 1}, "mean_difference": 0.103, "mean_absolute_difference_as_percent_of_the_mean_size": 3.3, "mean_absolute_difference_in_changes_between_members_as_percent_of_their_mean_size": 79.3}, "B2GP-PLYP-D3(BJ) against ωB97M-V": {"on_each_member's_sign": {"agree": 3, "disagree": 0}, "on_each_pair's_order": {"agree": 2, "disagree": 0, "too_close_to_tell": 1}, "mean_difference": 0.09, "mean_absolute_difference_as_percent_of_the_mean_size": 2.3, "mean_absolute_difference_in_changes_between_members_as_percent_of_their_mean_size": 31.0}}}]}